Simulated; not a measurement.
{"subject": "Segregation of P in place of Co to the coincidence interface of B20 CoSi(001) with Ta-terminated WC-type TaN(0001)", "series": ["Guests in place of Co at the coincidence interface of B20 CoSi(001) with Ta-terminated WC-type TaN(0001), in which the guest changes", "P in place of Co at the interfaces of CoSi (B20), in which the other material or the faces that meet changes"], "method": "Plane-wave PAW r²SCAN, at a cutoff of 510 eV, with no spin–orbit coupling, zero-point energy or entropy. The periodic cell has 307 sites and one guest for every 1.54 nm² of the interface, 8.8 Å from its images. Its size is fixed, and its second interface, whose atoms are held, is 11.5 Å away across the CoSi. The learned potential PET-MAD proposed forms at the interface from 100 starts. r²SCAN relaxed 9 of those forms, mostly the likeliest to be lowest. The perfect crystal, in a cell of 128 sites, was searched likewise. Throughout, the perfect crystal included, the guest replaces one Co atom. It may prefer another sort of site, which isn't compared here. A guest beside a vacancy wasn't tried, and a large one may lie lower there. Nor was it tried on the sites of the TaN or inside that, where it may lie lower. Relaxations ran to 0.015 eV/Å, looser than the program's default, on 3 k-points with a Gaussian smearing of 0.25 eV. Each energy is a single point on 18 k-points, at a smearing of 0.15 eV, with a search for lower electronic states, extrapolated to no smearing. In those the program solves a few k-points and interpolates to the rest, which isn't its default, and the search's trials take a coarser mesh. The other cells' meshes are about as dense. The other methods are such single points on r²SCAN's lowest structures, scaled to their own volume of CoSi: PBEsol (480 eV, lengths × 1.0007) and RPBE (480 eV, lengths × 1.0174). Neighbours are an element's atoms up to 1.25 times as far as its nearest. A segregation energy is a form's energy less that of the guest's lowest form in the perfect crystal, so a negative one means that the interface binds it. The perfect crystal's lowest form was also relaxed in r²SCAN in a cell of 432 sites. That changes its lowest energy by -0.27 eV in r²SCAN, and the segregation energies count from there. PBEsol and RPBE take r²SCAN's change. Whether the guest would dissolve or precipitate isn't tested.", "known_errors": "In our tests on 6 cases at interfaces, twice the area moved the lowest segregation energy by 0.04 eV on average (8% of the mean size, and at most 0.11 eV), and the change in the work of separation by 0.07 eV on average (8% of the mean size, and at most 0.18 eV). Harder searches on other potentials found a form over 0.05 eV lower, in the bulk or at the interface, in none of 20 random cases, and on the faces in 4 of 20. None of those tests had a compound wire or SiO2. ", "lab_check": "Too few measurements could be compared to pass or fail our segregation energies at interfaces. Against the only one, a loosely measured enthalpy at Al's interface with Al₂O₃, r²SCAN bound the guest too weakly, by 57% of the measured size.", "clean_interface": {"method": "r²SCAN", "surface_cells_of_wire_and_partner": [8, 21], "angle_between_their_shortest_lattice_vectors_deg": 0.0, "wire_strain_percent": 0, "partner_principal_strains_percent": [-0.5, -1.5], "wire_thickness_A": 11.5, "partner_thickness_A": 10.9, "wire_atoms_in_a_full_layer": 32, "wire_atoms_added_at_the_interface": 0, "wires_outer_layers": [{"atoms": 32, "spacing_from_the_partners_first_layer_A": 2.45}], "pairs_across_the_interface": {"Co-N": {"shortest_A": 3.55}, "Co-Ta": {"shortest_A": 2.39, "within_3.55_A": {"pairs_per_nm2": 27.3, "mean_A": 2.94}}, "Si-N": {"shortest_A": 3.57}, "Si-Ta": {"shortest_A": 2.43, "within_3.37_A": {"pairs_per_nm2": 27.3, "mean_A": 2.88}}}, "work_of_separation_J_m2": 4.14, "work_of_parting_one_layer_within_the_wire_J_m2": 3.03, "doubts": ["Some of these results are doubtful; see the notes after them."], "found_by": "learned potentials' searches over translations and the number of the wire's formula units, with the lowest forms relaxed in r²SCAN. The orientation and termination were chosen, and the interface was kept sharp.", "notes_on_the_results": {"doubts": ["It has an electronic state 0.25 eV a cell below the one in which it was relaxed."]}}, "doubts": ["Some of these results are doubtful; see the notes after them."], "in_the_perfect_crystal": [{"form": "in place of Co", "r²SCAN": {"site_without_the_guest": {"neighbours": "7 Si at a mean 2.35 Å and 6 Co at a mean 2.70 Å", "Voronoi_volume_A3": 10.5}, "guest_off_that_site_A": 0.45, "guest_to_neighbours_A": {"Si": [2.25, 2.36, 2.43, 2.56, 2.64, 2.68, 2.7], "Co": [2.34, 2.35, 2.38, 2.62]}, "guest_Voronoi_volume_A3": 11.2, "largest_move_of_the_host_A": 0.31, "guest_Bader_charge_e": -1.01}}], "at_the_interface": [{"form": "in place of Co, 0.8 Å from the plane", "such_places_per_nm2": 0.65, "note": "The guest has moved to a site of the host's other element, or that element has taken its own, so this is more than one defect.", "r²SCAN": {"site_without_the_guest": {"neighbours": "5 Si at a mean 2.32 Å, 3 Ta at a mean 2.75 Å and 3 Co at a mean 2.65 Å", "Voronoi_volume_A3": 11.6}, "guest_off_that_site_A": 2.96, "guest_to_neighbours_A": {"Co": [2.06, 2.17], "Si": [2.24, 2.54], "Ta": [2.3, 2.59, 2.62]}, "guest_Voronoi_volume_A3": 11.8, "largest_move_of_the_host_A": 1.81, "guest_Bader_charge_e": -1.16, "segregation_energy_eV": -3.1}}, {"form": "in place of Co, 0.8 Å from the plane", "such_places_per_nm2": 0.65, "r²SCAN": {"site_without_the_guest": {"neighbours": "6 Si at a mean 2.38 Å, 5 Co at a mean 2.69 Å and 2 Ta at a mean 3.29 Å", "Voronoi_volume_A3": 11.9}, "guest_off_that_site_A": 1.1, "guest_to_neighbours_A": {"Co": [2.21, 2.23], "Ta": [2.41, 2.53], "Si": [2.46, 2.46, 2.6, 2.7, 3.06]}, "guest_Voronoi_volume_A3": 12.9, "largest_move_of_the_host_A": 0.59, "guest_Bader_charge_e": -0.96, "segregation_energy_eV": -2.91}}, {"form": "in place of Co, 0.8 Å from the plane", "such_places_per_nm2": 0.65, "r²SCAN": {"site_without_the_guest": {"neighbours": "5 Si at a mean 2.29 Å, 2 Ta at a mean 2.66 Å and 3 Co at a mean 2.66 Å", "Voronoi_volume_A3": 11.5}, "guest_off_that_site_A": 0.93, "guest_to_neighbours_A": {"Co": [2.14], "Si": [2.3, 2.51, 2.54, 2.64], "Ta": [2.39, 2.46]}, "guest_Voronoi_volume_A3": 12.9, "largest_move_of_the_host_A": 0.74, "guest_Bader_charge_e": -1.21, "segregation_energy_eV": -2.76}}, {"form": "in place of Co, 0.8 Å from the plane", "such_places_per_nm2": 0.65, "r²SCAN": {"site_without_the_guest": {"neighbours": "6 Si at a mean 2.38 Å, 5 Co at a mean 2.71 Å and 3 Ta at a mean 3.38 Å", "Voronoi_volume_A3": 12.1}, "guest_off_that_site_A": 1.02, "guest_to_neighbours_A": {"Co": [2.25, 2.26], "Si": [2.38, 2.52, 2.53, 2.97], "Ta": [2.45, 2.64, 2.74]}, "guest_Voronoi_volume_A3": 13.1, "largest_move_of_the_host_A": 0.51, "guest_Bader_charge_e": -1.05, "segregation_energy_eV": -2.69}}, {"form": "in place of Co, 1.1 Å from the plane", "such_places_per_nm2": 0.65, "r²SCAN": {"site_without_the_guest": {"neighbours": "5 Si at a mean 2.33 Å, 3 Ta at a mean 2.77 Å and 3 Co at a mean 2.61 Å", "Voronoi_volume_A3": 11.6}, "guest_to_neighbours_A": {"Si": [2.22, 2.5, 2.61, 2.63], "Co": [2.23, 2.48, 2.66], "Ta": [2.47, 2.71, 2.95]}, "guest_Voronoi_volume_A3": 12.4, "largest_move_of_the_host_A": 0.25, "guest_Bader_charge_e": -1.25, "segregation_energy_eV": -2.64}}, {"form": "in place of Co, 0.8 Å from the plane", "such_places_per_nm2": 0.65, "r²SCAN": {"site_without_the_guest": {"neighbours": "5 Si at a mean 2.38 Å, 3 Ta at a mean 2.69 Å and 3 Co at a mean 2.71 Å", "Voronoi_volume_A3": 11.9}, "guest_off_that_site_A": 0.68, "guest_to_neighbours_A": {"Co": [2.18, 2.32], "Si": [2.29, 2.32, 2.74], "Ta": [2.42, 2.6, 2.83]}, "guest_Voronoi_volume_A3": 12.5, "largest_move_of_the_host_A": 0.29, "guest_Bader_charge_e": -1.34, "segregation_energy_eV": -2.64}}, {"form": "in place of Co, 0.9 Å from the plane", "such_places_per_nm2": 0.65, "r²SCAN": {"site_without_the_guest": {"neighbours": "5 Si at a mean 2.32 Å, 3 Ta at a mean 2.75 Å and 3 Co at a mean 2.65 Å", "Voronoi_volume_A3": 11.6}, "guest_off_that_site_A": 0.72, "guest_to_neighbours_A": {"Co": [2.14, 2.32], "Si": [2.29, 2.41, 2.68], "Ta": [2.48, 2.49, 3.09]}, "guest_Voronoi_volume_A3": 12.6, "largest_move_of_the_host_A": 0.57, "guest_Bader_charge_e": -1.1, "segregation_energy_eV": -2.57}}, {"form": "in place of Co, 0.7 Å from the plane (the roomiest site)", "such_places_per_nm2": 0.65, "r²SCAN": {"site_without_the_guest": {"neighbours": "6 Si at a mean 2.39 Å, 5 Co at a mean 2.77 Å and 3 Ta at a mean 3.26 Å", "Voronoi_volume_A3": 12.3}, "guest_off_that_site_A": 0.99, "guest_to_neighbours_A": {"Co": [2.29, 2.31], "Si": [2.33, 2.57, 2.72, 2.89], "Ta": [2.46, 2.58, 2.63]}, "guest_Voronoi_volume_A3": 13.2, "largest_move_of_the_host_A": 0.43, "guest_Bader_charge_e": -1.01, "segregation_energy_eV": -2.3}}, {"form": "in place of Co, 3.3 Å from the plane (the tightest site)", "such_places_per_nm2": 0.65, "r²SCAN": {"site_without_the_guest": {"neighbours": "7 Si at a mean 2.33 Å and 6 Co at a mean 2.68 Å", "Voronoi_volume_A3": 10.2}, "guest_off_that_site_A": 0.55, "guest_to_neighbours_A": {"Co": [2.2, 2.34, 2.35], "Si": [2.26, 2.32, 2.42, 2.53, 2.63, 2.68]}, "guest_Voronoi_volume_A3": 11.2, "largest_move_of_the_host_A": 0.39, "guest_Bader_charge_e": -1.05, "segregation_energy_eV": -0.7}}], "lowest_form": {"segregation_energy_eV": {"r²SCAN": -2.91, "PBEsol": -2.84, "RPBE": -2.54}, "agreement": "The methods agree on the sign. In r²SCAN, PBEsol and RPBE the interface binds the guest. They span 0.37 eV, or 13% of the largest."}, "structure": {"about": "The lowest form at the interface, relaxed in r²SCAN, in Å, from the guest outwards. The interface is normal to z.", "cell": [[8.764, 0.0, 0.0], [-4.382, 17.529, 0.0], [-0.312, -1.051, 22.454]], "atoms": "P 0.00 0.00 0.00; Co 1.11 1.86 -0.45; Co 1.12 -1.90 -0.34; Ta -1.28 -0.17 2.03; Si 2.42 -0.02 -0.41; Si -2.44 0.00 -0.33; Ta 1.64 -0.10 1.92; Si -1.07 2.08 -1.14; Si -1.12 -2.29 -0.89; Si 1.09 1.16 -2.61; Ta 0.22 2.47 1.83; Ta 0.20 -2.68 1.85; Co 2.04 -0.95 -2.55; Si -0.20 -0.89 -3.28; N 0.20 0.77 3.35; Co -2.31 -0.98 -2.44; Co -1.09 1.21 -3.42; Co -3.37 2.06 -0.39; Co -3.40 -2.09 -0.33; N -1.22 -1.80 3.40; Si 1.09 -3.06 -2.41; Ta -2.66 2.43 1.89; Si 3.34 2.05 -1.22; N 1.68 -1.80 3.30; Si 3.31 -2.22 -1.14; Ta -2.67 -2.62 1.91; Si -3.20 1.26 -2.63; Ta 3.15 2.44 1.71; N -2.72 0.75 3.32; Co -0.22 4.24 -1.04; Ta 3.14 -2.63 1.73; Co -0.22 -4.37 -0.88; Si 1.99 4.03 -0.30; Ta -4.18 -0.07 1.71; Co 4.32 -0.03 -1.38; N 3.16 0.75 3.25; Co 1.96 3.34 -2.48; Co -1.10 -3.15 -3.25; Si 2.02 -4.19 -0.25; Si -0.24 3.45 -3.30; Si -2.47 4.13 -0.26; N -1.22 3.29 3.32; Co -2.40 3.39 -2.47; Co 3.28 1.21 -3.47; N 1.69 3.25 3.30; Ta -1.23 -0.10 4.79; Si -2.50 -4.31 -0.20; Ta 1.69 -0.10 4.74; Si -3.25 -3.10 -2.46; Si 1.95 -0.10 -4.76; Co 1.07 -2.26 -4.61; Co 1.06 2.14 -4.70; Si -2.41 -0.12 -4.73; Ta 0.24 2.42 4.75; Ta -1.19 5.00 1.82; Ta 0.24 -2.61 4.78; Si 4.17 -0.94 -3.41; N 0.23 -4.30 3.41; Co -0.20 -0.05 -5.60; Co 3.26 -3.17 -3.31; Ta -1.19 -5.18 1.87; Ta 1.73 5.01 1.98; Ta 1.66 -5.14 2.02; N 4.60 -1.77 3.27; Ta -2.69 2.42 4.75; Si -1.07 -2.31 -5.45; Si -1.06 2.10 -5.57; Ta -2.69 -2.61 4.78; N -2.68 -4.30 3.36; Co -3.28 -2.28 -4.61; Co 1.97 -5.31 -2.27; Co 4.18 -4.34 -1.08; Co -3.30 2.14 -4.71; Si -0.26 -5.31 -3.06; Si 1.09 5.57 -2.38; Ta 3.16 2.41 4.71; N -4.14 3.25 3.31; N 0.25 0.74 6.19; Ta 3.16 -2.60 4.73; N 3.15 -4.27 3.35; Co -2.37 -5.37 -2.24; Ta -4.16 -0.10 4.71; Co -4.59 4.26 -1.14; Co 1.09 6.27 -0.12; Co -1.13 5.56 -3.25; Si -1.09 6.45 -0.68; N -1.22 -1.78 6.22; Co 1.13 -6.50 -0.09; Si 1.93 4.28 -4.68; Si -4.63 3.44 -3.33; Si 1.91 -4.50 -4.52; N 1.70 -1.77 6.20; N 0.24 5.80 3.36; Ta -4.17 4.92 1.83; Si -1.11 -6.66 -0.56; Si 3.32 -2.32 -5.46; Si -2.43 4.29 -4.67; N -2.70 0.74 6.19; Si 3.31 2.09 -5.57; Si -2.43 -4.52 -4.51; Si -3.26 5.60 -2.38; Ta -1.21 4.92 4.77; N 3.16 0.74 6.17; Co -0.22 -4.45 -5.37; Co 4.21 -0.07 -5.60; Co -0.21 4.34 -5.55; Ta 1.71 4.92 4.79; N -1.22 3.24 6.20; Ta 4.63 -5.06 1.87; Ta -1.22 -5.11 4.81; N -2.67 5.74 3.35; Si 1.12 1.26 -6.97; Co -3.29 6.38 -0.12; Co 2.01 -1.01 -6.83; N 1.71 3.24 6.19; Ta 1.71 -5.12 4.83; Co -2.38 -1.02 -6.85; Si 3.29 -6.58 -0.81; Si 4.13 -5.33 -3.13; Si 1.10 -3.15 -6.78; N 0.24 -4.28 6.26; N -1.19 -6.79 3.43; Ta -1.22 -0.10 7.62; Si -0.27 -0.95 -7.69; Ta 0.26 7.52 1.89; Si -3.25 1.26 -6.95; N 1.71 -6.81 3.39; Ta 1.71 -0.09 7.64; Si 1.08 -7.50 -2.26; Co 1.99 3.43 -6.85; Ta 0.24 -7.67 1.92; N 4.62 -1.76 6.19; Co 1.05 6.49 -4.50; Co -1.13 1.21 -7.80; Ta -4.13 4.91 4.78; Ta 0.25 2.40 7.64; Co -2.38 3.43 -6.85; N -2.68 -4.27 6.24; Co 1.05 -6.65 -4.39; Ta 0.24 -2.60 7.67; N -4.14 3.24 6.20; Co 4.20 -4.45 -5.38; Ta -2.68 7.44 2.03; N 3.17 -4.27 6.24; Si -3.25 -3.18 -6.84; Co 1.98 7.70 -2.25; Co -1.14 -7.59 -3.13; Si -0.26 7.79 -3.08; Ta 4.62 -5.11 4.79; Co -4.59 4.32 -5.53; Co -2.39 7.73 -2.21; Si -5.48 6.33 -0.75; Co -1.16 -3.23 -7.68; Ta 3.19 -7.58 1.83; Ta -2.68 2.41 7.65; Si -1.06 6.47 -5.37; Si -0.23 3.51 -7.71; N 0.25 5.75 6.23; Co -5.53 5.55 -3.26; Co 5.40 -6.56 -0.10; Co 3.26 1.17 -7.77; Ta -2.68 -2.59 7.67; Co -3.33 6.50 -4.50; Ta 3.17 2.40 7.62; Si -1.09 -6.71 -5.26; Ta 3.17 -2.60 7.64; Ta -4.14 -0.09 7.63; N -5.57 5.76 3.37; Co 1.99 -5.39 -6.59; Si 1.90 8.56 -0.16; Co -0.22 8.72 -0.93; Si 4.16 -0.99 -7.69; Co 3.23 -7.57 -3.12; N 4.62 -6.76 3.37; Ta 0.25 7.43 4.81; Co -2.40 -5.41 -6.61; Co 3.29 -3.22 -7.60; N -2.68 5.75 6.25; Si 1.11 5.68 -6.89; Ta 0.25 -7.62 4.85; N -1.21 8.28 3.40; N 0.24 0.71 9.02; Si -2.46 8.74 -0.16; N 1.71 8.25 3.40; Si 3.31 -6.70 -5.26; Si -0.32 -5.32 -7.44; Ta -1.21 4.90 7.65; Ta -2.67 7.42 4.85; Ta 1.72 4.90 7.67; Co 1.06 -2.28 -8.92; Ta -1.21 -5.10 7.71; N -1.21 -6.78 6.29; N -1.21 -1.78 9.09; N 1.69 -1.75 9.06; N 1.71 -6.78 6.30; Ta 1.71 -5.10 7.73; Si -3.27 5.66 -6.79; Co 1.09 2.21 -9.11; Ta -5.57 7.42 1.85; N -2.68 0.76 9.05; Si 1.95 -0.18 -9.28; Ta 3.17 -7.60 4.82; Si -4.64 7.79 -3.07; Si 5.50 -7.52 -2.27; Co -1.12 5.67 -7.67; N 3.17 0.73 9.05; Si -2.45 -0.07 -9.33; Si -4.64 3.49 -7.70; Co 5.45 -6.66 -4.41; N -1.21 3.19 9.08; N 1.70 3.21 9.05; N -4.12 8.24 3.44; Co -4.63 8.70 -0.88; Co -3.31 2.21 -9.06; Si 1.93 8.62 -4.47; Co -3.30 -2.31 -9.05; Co -0.24 -0.10 -9.90; Ta 6.12 -7.58 2.01; Ta -4.13 4.91 7.69; Si -5.47 6.45 -5.37; Si -2.45 8.63 -4.46; Si 1.09 -7.52 -6.59; N 0.24 -4.26 9.13; Si 4.16 -5.37 -7.47; N -4.12 -1.72 9.07; Si -1.04 -2.36 -9.78; Si -1.07 2.25 -9.83; Si 1.93 -4.52 -8.89; N -5.59 5.75 6.24; Co -0.20 8.69 -5.33; Ta 4.63 -5.09 7.70; N 4.63 -6.77 6.27; N -2.68 -4.22 9.12; Co 1.97 7.78 -6.63; Si -2.45 4.41 -9.14; N -1.21 8.26 6.28; Ta -5.59 7.42 4.82; Ta -1.21 -0.09 10.42; Co -2.39 7.78 -6.63; N 1.71 8.25 6.27; N -4.12 3.25 9.11; N 3.17 -4.25 9.12; Si 1.95 4.37 -9.41; Si 3.24 -2.51 -9.75; Si 3.33 2.06 -9.84; Co -0.11 -4.49 -9.69; Ta 0.25 7.41 7.71; N 0.26 5.70 9.07; Ta 1.70 -0.11 10.60; Co 4.14 -0.23 -9.91; Co -1.18 -7.59 -7.53; Si -2.44 -4.51 -9.51; Ta 0.27 2.33 10.56; Co -0.30 4.53 -9.88; Ta 0.25 -7.61 7.77; Ta 6.09 -7.61 4.84; Ta 0.28 -2.60 10.59; Si -0.20 7.88 -7.55; Co 0.98 -6.61 -8.63; Co -5.55 5.62 -7.71; Ta -2.67 7.41 7.75; Co 3.26 -7.55 -7.43; N -2.66 5.73 9.13; N -4.13 8.25 6.30; Ta -2.67 -7.61 7.73; Co -4.60 8.68 -5.33; Ta 3.15 2.42 10.46; Ta 3.15 -2.50 10.45; Ta -2.68 2.42 10.64; Ta -2.70 -2.50 10.63; Ta 3.18 -7.61 7.73; Ta -4.14 0.00 10.54; Co 1.08 6.67 -9.10; Co 4.05 -4.65 -9.67; Si 5.50 -7.53 -6.70; N -1.21 -6.79 9.21; Co -3.33 6.62 -8.84; N 1.71 -6.76 9.21; Ta -1.16 4.85 10.46; Si -1.04 -6.59 -9.59; Co -4.56 4.45 -9.87; Ta -1.24 -5.07 10.55; Ta 1.70 4.82 10.61; Si -4.68 7.86 -7.50; Si -1.20 6.79 -9.70; Si 3.01 -6.62 -9.49; Ta 1.72 -5.08 10.72; Ta -5.59 7.41 7.72; N -5.58 5.71 9.13; N 4.65 -6.73 9.15; Co 5.50 -6.60 -8.89; N -1.20 8.21 9.19; Ta -4.12 4.93 10.62; N 1.70 8.25 9.14; Ta 4.63 -5.03 10.59; Si -2.44 8.74 -8.82; Ta 0.27 7.32 10.61; Si -5.42 6.71 -9.74; N -4.12 8.24 9.22; Si 1.95 8.84 -9.51; Co -0.34 8.95 -9.68; Ta 0.29 -7.61 10.77; Ta -2.65 7.37 10.74; Ta -2.71 -7.66 10.64; Ta 3.20 -7.60 10.58; Co -4.45 8.86 -9.66; Ta -5.61 7.38 10.58"}, "notes_on_the_results": {"doubts": ["r²SCAN gives CoSi moments here that are probably that functional's error, and which have moved its values at such interfaces by up to about 30%. So the other methods are the better guide.", "A form at the interface that relaxed about 0.1 eV lower isn't counted, since in it the guest or a host's atom moved to the other element's site.", "In r²SCAN, at the interface, the cell without the guest is magnetic, which may be an artefact."]}, "run_times": ["relaxations with the learned potential PET-MAD, which propose the guest's sites, 2 runs (128 to 307 atoms): 101 to 1,396 s each on 16 vCPUs (Intel Xeon).", "r²SCAN relaxation, 3 runs (128 atoms): 78 to 173 s each on 8 vCPUs (AMD EPYC).", "r²SCAN single point, with a search for lower electronic states, in the DFT code, 3 runs (128 to 307 atoms): 32 to 782 s each on one H200.", "r²SCAN single point, with a search for lower electronic states, in the DFT code (128 atoms): 451 s on 16 vCPUs (AMD EPYC).", "PBEsol stresses of the perfect crystal, for its lattice, in the DFT code (8 atoms): 11 s on 16 vCPUs (AMD EPYC).", "PBEsol single point, with a search for lower electronic states, in the DFT code (128 atoms): 192 s on 16 vCPUs (AMD EPYC).", "PBEsol single point, with a search for lower electronic states, in the DFT code, 2 runs (128 to 307 atoms): 21 to 47 s each on one H200.", "RPBE stresses of the perfect crystal, for its lattice, in the DFT code (8 atoms): 11 s on 16 vCPUs (AMD EPYC).", "RPBE single point, with a search for lower electronic states, in the DFT code (128 atoms): 225 s on 16 vCPUs (Intel Xeon).", "RPBE single point, with a search for lower electronic states, in the DFT code, 2 runs (128 to 307 atoms): 24 to 49 s each on one H100.", "r²SCAN relaxation (307 atoms): 26 s on one H200.", "r²SCAN relaxation, 14 runs (307 atoms): 891 to 3,400 s each on 16 vCPUs (AMD EPYC, Intel Xeon).", "r²SCAN single point, with a search for lower electronic states, in the DFT code, 12 runs (128 to 432 atoms): 42 to 283 s each on one H100.", "PBEsol single point, with a search for lower electronic states, in the DFT code (307 atoms): 40 s on one H100.", "RPBE single point, with a search for lower electronic states, in the DFT code (307 atoms): 68 s on one H200.", "r²SCAN relaxation (432 atoms): 20 s on one H100."]}